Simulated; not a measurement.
{"formula": "Mg2Ni21B6", "space_group": "Fm-3m", "property": "orbital make-up of the electronic states", "method": {"name": "r²SCAN, with Löwdin's projections of the states", "program": "our DFT code", "known_error": "In our tests on 61 crystals, our DFT code and VASP agreed within 0.05 eV on a centre and 1 point on a share nine times in ten, but another choice of orbitals often changes a share by 10 to 60% of itself, and typically moves a centre by 0.1 eV, or by 0.3 for an early metal's d and 0.7 for a metal's p."}, "notes": ["Our DFT code projects the states on free atoms' orbitals, made orthogonal by Löwdin's method, and our own script averages over energy, so counts and shares are approximate.", "A shell's centre is the mean energy of the middle 80% of its filled states, over all its element's atoms, and its marks are the means around their 10% and 90% points. Its count includes its share of the bonds, so a formally empty shell has one too.", "Energies are from the Fermi level, and states are counted down to −12 eV, or −17 for B 2p. A shell may have gaps between its marks, so its centre is a mean and needn't be a level. Weight in a distant band can pull a mark far out, and the centre too.", "Densities of states are of both spins, and are converged to about 5%, except beside narrow peaks and in dips. Those at the Fermi level are averaged over about 0.1 eV, so beside a steep edge they take in its tail.", "The rest of the states lies in shells that aren't named, such as most elements' outer s, or in no orbital, as between the atoms. Most metals' empty p shells aren't projected on, so their neighbours' counts and shares take in part of that weight.", "The remaining notes are on the crystal's structure and ground state.", "r²SCAN can give a metal moments that are too large, or that the real one lacks, and can choose the wrong order."], "caution": "The crystal's structure or ground state is in some doubt; see the notes after the results.", "values": {"filled_shells": {"Ni 3d": {"electrons_per_atom": 8.8, "centre_eV": -2.07, "lower_mark_eV": -4.1, "upper_mark_eV": -0.5}, "B 2p": {"electrons_per_atom": 2.8, "centre_eV": -4.77, "lower_mark_eV": -6.6, "upper_mark_eV": -2.2}}, "states_at_the_fermi_level_per_eV_per_atom": 0.58, "mean_states_per_eV_per_atom_in_ranges_from_the_fermi_level": {"−1.5 to 0 eV": 1.72, "−0.3 to 0 eV": 1.09, "0 to 0.3 eV": 0.53, "0 to 1.5 eV": 0.38}, "shares_at_the_fermi_level_percent": {"Ni 3d": 86, "B 2p": 5, "the rest": 9}, "states_at_the_fermi_level_per_eV_per_atom_of_its_element": {"Ni 3d": 0.69, "B 2p": 0.15}}, "structure": {"cell": {"a": 10.421}, "sites": [["Mg", "8c", 0.25, 0.25, 0.25], ["Ni", "4a", 0, 0, 0], ["Ni", "32f", 0.385, 0.385, 0.385], ["Ni", "48h", 0, 0.1688, 0.1688], ["B", "24e", 0.273, 0, 0]], "relaxed_in": "r²SCAN", "starting_structure": "a calculated one from the Alexandria database"}, "ground_state": {"method": "r²SCAN", "program": "our DFT code", "energy_above_hull_meV_per_atom": 0, "magnetic_order": "antiferromagnetic", "kind_of_order_is_decided_in_this_method": false}, "notes_on_the_results": {"notes": ["Within 1.5 eV of the Fermi level the density of states, per eV and atom and averaged over about 0.1 eV, is highest (2.71) at −1.15 eV. It stays above half of that from −2.12 to −0.23 eV, which reaches beyond those 1.5 eV. Within 1.5 eV of the Fermi level it is lowest (0.15) at +1.10 eV.", "The remaining notes are on the crystal's structure and ground state.", "The magnetic order is undecided, since the lowest states are too close to rank with confidence."]}, "run_times": {"this_property": ["Our DFT code, r²SCAN single point with density of states (58 atoms, 6×6×6 k-mesh, 11×11×11 k-mesh for the density of states, spin-polarised): 42 min on 16 vCPUs (Intel Xeon)."]}}